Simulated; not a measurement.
{"step": "MoO(NH2)* → MoO(NH)* + H*", "face": "β-Mo₂N(001)", "about": "Part of a network of reactions for the thermal atomic layer deposition of Mo2N on itself. The slab was cut from the crystal at rev-vdW-DF2's lattice (a = 4.244, c = 7.987 Å), and is 10.3 Å thick, with its lowest 67% of atoms held and Mo and N outermost. In rev-vdW-DF2 it had the lowest surface energy of 12 endings with the film's own formula, of 8 low-index faces that aren't polar, each in its smallest cell. In rev-vdW-DF2's tests of this slab with Cl, CO and an adatom, a finer k-mesh than the energies' moved an energy of adsorption by up to 0.03 eV (1.3%), a wider cell (where the site was the same) by 0.01 eV (0.4%), and more held layers by 0.01 eV (0.6%), where the percentages are of those energies' mean size. In rev-vdW-DF2 3.5% of the bulk crystal's phonon modes are imaginary, down to 125i cm⁻¹, so it may distort, though this slab didn't. By that functional's static energies this ending would take up more N wherever the film is stable, so a lone fragment here binds to a face that would probably be partly covered. Vibrations are taken on a rigid slab, so by the reduced mass the stretch of a bond to one of its N, other than H's, can be a quarter or more too low. The film is taken to be this form of the crystal, though it may grow in another, or be amorphous.", "method": "Plane-wave PAW DFT in our DFT code. rev-vdW-DF2 made the structures and vibrations, from starts that learned potentials proposed, and r²SCAN+rVV10, optB88-vdW and RPBE are single points on those structures. optB88-vdW is close kin to rev-vdW-DF2, so their agreement shows little, and RPBE has no dispersion, so it binds large fragments too weakly. A star marks what is adsorbed. Each fragment is alone in its cell on a clean face, where a film that grows is crowded and rough. Energies are electronic, with no zero-point energy unless they say so. The slab is Mo72N36, with its lowest 72 atoms held, in a cell of 1.08 nm² by 25 Å, with a dipole correction. Its k-mesh is 2×2 shifted for structures and 3×3 shifted for energies, which are extrapolated from a Gaussian smearing of 0.2 eV. Each energy had a search for lower electronic states. rev-vdW-DF2's also tested for a magnet, and the other methods have spin only where it found one. Wavenumbers are with the slab held still, so by the reduced mass the stretch of a bond to one of its atoms is too low, by up to about half where that atom is much the lighter. Reactants and products are each at their lowest found, and apart, from runs that aren't among those timed here. Atoms count as bonded within 1.22 times the sum of their covalent radii plus 0.1 Å, and hollows of different stacking aren't told apart.", "search": "The learned potential PET-MAD began 18 scans and 40 guesses with the bonds half made, and refined the lowest, which it also tried at 24 other places. Another learned potential climbed from 32 copies of the lowest tops. DFT tried 3 of the lowest paths, and a lower one may exist. Moves between sites and conformers are taken to be faster than the step. One calculator jumped between all these structures, which is the likely cause of any warning on its trajectory's energy.", "known_errors": ["Against 15 barriers of small molecules on Ru, Rh, Ir and NiAl, derived from measurements (three are those of functionals that match molecular beams, one of them RPBE), the mean absolute error was 0.41 eV (46% of the mean size) in rev-vdW-DF2, 0.50 (55%) in r²SCAN+rVV10, 0.35 (39%) in optB88-vdW and 0.16 (18%) in RPBE. On average rev-vdW-DF2 put the 7 from the gas 0.56 eV (77%) too low, the 5 splittings on the surface 0.29 eV (31%) too low and the 3 recombinations 0.28 eV (22%) too high. In rev-vdW-DF2, 29 differences between them of over 0.2 eV (0.87 on average) were 58% off, and 86% had the right sign. So rev-vdW-DF2 missed our pass mark (0.2 eV and 25%, with differences under 50% off and 85% right in sign). RPBE met it. Trends between faces are barely tested. No measured case had a halogen, a precursor or a large ligand, or was on Mo or a silicide.", "In all 26 whole reactions that were checked against tabulated enthalpies (of metal halides, carbonyls and RuO₄), all four methods put the way from the gaseous precursor to the film too far uphill, by a mean 1.6 to 1.9 eV a molecule (47% to 57% of the mean size). Their spread doesn't show this error, and how it's shared among the steps is unknown.", "A random 162 steps were searched again on PET-MAD alone, about three times as hard and from another seed. In rev-vdW-DF2 its top was over 0.1 eV lower (about 14% of a typical barrier) in 24, and that much higher in 11. Only 10 of the lower ones were converged saddles that lead to the products, and those were at most 0.5 eV lower.", "As a test of the program alone, VASP made r²SCAN+rVV10 single points on the same structures for 1099 steps of smaller fragments without spin. Its barriers differed from our DFT code's by a mean 0.004 eV (0.6% of their mean size), and by at most 0.03."], "outcome": "The top is a saddle that was converged on DFT's forces, with a negative curvature along its mode. DFT relaxations from its two sides gave the structures before and after it. Those could stop at 0.05 eV/Å, so either may be a shelf and no true minimum.", "top_above_the_reactants_eV": {"rev-vdW-DF2": 1.14, "r²SCAN+rVV10": 1.22, "optB88-vdW": 1.18, "RPBE": 1.17, "range": "0.08 eV, 7% of their mean size (0.08 eV without RPBE)"}, "reaction_energy_eV": {"rev-vdW-DF2": -0.01, "r²SCAN+rVV10": 0.03, "optB88-vdW": 0.03, "RPBE": 0.03, "range": "0.04 eV, of values near zero (0.04 eV without RPBE)", "signs": "too near zero to tell"}, "rates": {"about": "By transition-state theory, at kT/h over the highest in free energy of the top and the two sides, with no tunnelling, diffusion or count of equivalent paths. Where two fragments meet, a constant is per site, and is to be multiplied by both coverages. The adsorbate's atoms vibrate harmonically on a rigid slab, with imaginary modes and those under 50 cm⁻¹ raised to that, which understates the entropy of what is loosely bound.", "°C": [200, 300, 400], "forward": {"rev-vdW-DF2_zero_point_change_to_the_top_eV": -0.18, "rev-vdW-DF2_prefactor_over_the_top_at_300_°C_per_s": "7.9e+12", "log10_rate_constant_per_s": {"rev-vdW-DF2": [2.6, 4.5, 5.8], "r²SCAN+rVV10": [1.8, 3.8, 5.2], "optB88-vdW": [2.2, 4.1, 5.5], "RPBE": [2.3, 4.2, 5.6], "range": [0.8, 0.7, 0.6], "range_without_RPBE": [0.8, 0.7, 0.6]}}, "backward": {"rev-vdW-DF2_zero_point_change_to_the_top_eV": 0.02, "rev-vdW-DF2_prefactor_over_the_top_at_300_°C_per_s": "6.8e+12", "log10_rate_constant_per_s": {"rev-vdW-DF2": [0.3, 2.5, 4.1], "r²SCAN+rVV10": [-0.1, 2.2, 3.8], "optB88-vdW": [0.4, 2.6, 4.1], "RPBE": [0.5, 2.7, 4.2], "range": [0.6, 0.5, 0.4], "range_without_RPBE": [0.5, 0.4, 0.3]}}}, "in_rev-vdW-DF2": {"apart": {"MoO(NH2)*": "Mo to 4 Mo; N to 1 Mo; O to 1 Mo", "MoO(NH)*": "Mo to 4 Mo; N to 1 Mo; O to 1 Mo", "H*": "H to 4 Mo"}, "along_the_path": {"before": {"eV_against_the_top_on_the_structures_mesh": -1.15, "parting_N2–H4_Å": 1.03, "bonded": "Mo to 4 Mo; N to 1 Mo; O to 1 Mo"}, "top": {"eV_against_the_top_on_the_structures_mesh": 0.0, "parting_N2–H4_Å": 1.45, "bonded": "Mo to 4 Mo; N to 1 Mo; H to 1 Mo; O to 1 Mo"}, "after": {"eV_against_the_top_on_the_structures_mesh": -1.15, "parting_N2–H4_Å": 2.98, "bonded": "Mo to 4 Mo; N to 1 Mo; H to 4 Mo; O to 1 Mo"}}, "at_the_top": {"bonds_to_the_slab_Å": {"Mo1–Mo(s)": [2.58, 2.72, 2.75, 2.77], "N2–Mo(s)": [2.15], "H4–Mo(s)": [1.88], "O5–Mo(s)": [2.03]}, "own_bonds_Å": {"Mo1–N2": 1.97, "N2–H3": 1.02, "Mo1–O5": 1.85}, "bader_charge_e": -0.89, "bader_charges_e": {"Mo1": 0.91, "N2": -1.15, "H3": 0.36, "H4": -0.03, "O5": -0.99}, "work_function_eV": {"clean": 4.15, "with_it": 4.17}, "d_band_centre_of_the_bonded_atoms_when_clean_eV": -0.3, "largest_move_of_a_slab_atom_Å": 0.18, "wavenumbers_cm-1": "1308i 117 142 203 220 247 372 386 553 623 642 711 1014 1395 3402", "structure_Å": "Mo1 0.00 0.00 1.50; N2 1.33 1.40 1.89; H3 1.40 2.16 2.58; H4 2.56 1.79 1.24; O5 -1.37 -1.21 1.78; Mo(s) 1.43 1.58 -0.24; Mo(s) -1.60 -1.45 -0.23; Mo(s) -1.49 1.47 -0.23; Mo(s) 1.31 -1.40 -0.22"}}, "doubts": ["Some of these results are doubtful; see the notes after them."], "notes_on_the_results": {"doubts": ["The top had the program's warning on its electronic state: density in vacuum."]}, "run_times": ["a search for a fragment's poses with the learned potential PET-MAD (113 atoms): 949 s on 16 vCPUs (Intel Xeon).", "a search for a step's saddles with the learned potential PET-MAD (113 atoms): 1,052 s on 16 vCPUs (AMD EPYC).", "rev-vdW-DF2 search for a saddle and its ends in our DFT code, with the learned potential PET-MAD choosing the steps, 2 runs (113 atoms): 781 to 8,870 s each on 16 vCPUs (AMD EPYC, Intel Xeon).", "rev-vdW-DF2 relaxation of a slab in our DFT code (108 atoms): 56 s on 16 vCPUs (AMD EPYC).", "rev-vdW-DF2 single point on a slab in our DFT code, with a search for lower electronic states, 3 runs (108 to 113 atoms): 35 to 473 s each on 16 vCPUs (AMD EPYC, Intel Xeon).", "r²SCAN+rVV10 single point on a slab in our DFT code, with a search for lower electronic states, 2 runs (108 to 113 atoms): 332 to 425 s each on 16 vCPUs (Intel Xeon).", "optB88-vdW single point on a slab in our DFT code, with a search for lower electronic states, 2 runs (108 to 113 atoms): 76 to 247 s each on 16 vCPUs (AMD EPYC, Intel Xeon).", "RPBE single point on a slab in our DFT code, with a search for lower electronic states, 2 runs (108 to 113 atoms): 160 to 180 s each on 16 vCPUs (Intel Xeon).", "searches for saddles and their ends with a learned potential, and not DFT (113 atoms): 18 s on one shared H100.", "rev-vdW-DF2 force constants of an adsorbate by finite differences in our DFT code (113 atoms): 593 s on 16 vCPUs (AMD EPYC)."]}